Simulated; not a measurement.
{"step": "HCN* → CH* + N*", "face": "Rh(111)", "about": "Part of a network of reactions for the thermal atomic layer deposition of Rh on itself. The slab was cut from the crystal at rev-vdW-DF2's lattice (a = 3.811 Å), and is 6.6 Å thick, with its lowest 50% of atoms held. In rev-vdW-DF2's tests of this slab with Cl, CO and an adatom, a finer k-mesh than the energies' moved an energy of adsorption by up to 0.01 eV (0.6%), a wider cell (where the site was the same) by 0.04 eV (2.1%), and more held layers by 0.06 eV (3.0%), where the percentages are of those energies' mean size. The clean slab has no moment in rev-vdW-DF2, but r²SCAN+rVV10 has a magnetic state that is 3 meV an atom lower, which isn't used.", "method": "Plane-wave PAW DFT in our DFT code. rev-vdW-DF2 made the structures and vibrations, from starts that learned potentials proposed, and r²SCAN+rVV10, optB88-vdW and RPBE are single points on those structures. optB88-vdW is close kin to rev-vdW-DF2, so their agreement shows little, and RPBE has no dispersion, so it binds large fragments too weakly. A star marks what is adsorbed. Each fragment is alone in its cell on a clean face, where a film that grows is crowded and rough. Energies are electronic, with no zero-point energy unless they say so. The slab is Rh64, with its lowest 32 atoms held, in a cell of 1.01 nm² by 22.5 Å, with a dipole correction. Its k-mesh is 2×2 shifted for structures and 3×3 shifted for energies, which are extrapolated from a Gaussian smearing of 0.2 eV. Each energy had a search for lower electronic states. rev-vdW-DF2's also tested for a magnet, and the other methods have spin only where it found one. Wavenumbers are with the slab held still, so by the reduced mass the stretch of a bond to one of its atoms is too low, by up to about half where that atom is much the lighter. Reactants and products are each at their lowest found, and apart, from runs that aren't among those timed here. Free molecules and solids were relaxed in rev-vdW-DF2 too, in cells and meshes of their own, and each method has one cutoff for them and the slab. Atoms count as bonded within 1.22 times the sum of their covalent radii plus 0.1 Å, and hollows of different stacking aren't told apart.", "search": "The learned potential PET-MAD began 18 scans and 40 guesses with the bonds half made, and refined the lowest, which it also tried at 24 other places. Another learned potential climbed from 32 copies of the lowest tops. DFT tried 2 of the lowest paths, and a lower one may exist. Moves between sites and conformers are taken to be faster than the step. One calculator jumped between all these structures, which is the likely cause of any warning on its trajectory's energy.", "known_errors": ["Against 15 barriers of small molecules on Ru, Rh, Ir and NiAl, derived from measurements (three are those of functionals that match molecular beams, one of them RPBE), the mean absolute error was 0.41 eV (46% of the mean size) in rev-vdW-DF2, 0.50 (55%) in r²SCAN+rVV10, 0.35 (39%) in optB88-vdW and 0.16 (18%) in RPBE. On average rev-vdW-DF2 put the 7 from the gas 0.56 eV (77%) too low, the 5 splittings on the surface 0.29 eV (31%) too low and the 3 recombinations 0.28 eV (22%) too high. In rev-vdW-DF2, 29 differences between them of over 0.2 eV (0.87 on average) were 58% off, and 86% had the right sign. So rev-vdW-DF2 missed our pass mark (0.2 eV and 25%, with differences under 50% off and 85% right in sign). RPBE met it. Trends between faces are barely tested. No measured case had a halogen, a precursor or a large ligand, or was on Mo or a silicide.", "A random 162 steps were searched again on PET-MAD alone, about three times as hard and from another seed. In rev-vdW-DF2 its top was over 0.1 eV lower (about 14% of a typical barrier) in 24, and that much higher in 11. Only 10 of the lower ones were converged saddles that lead to the products, and those were at most 0.5 eV lower.", "As a test of the program alone, VASP made r²SCAN+rVV10 single points on the same structures for 1099 steps of smaller fragments without spin. Its barriers differed from our DFT code's by a mean 0.004 eV (0.6% of their mean size), and by at most 0.03."], "outcome": "The top is a saddle that was converged on DFT's forces, with a negative curvature along its mode. DFT relaxations from its two sides gave the structures before and after it. Those could stop at 0.05 eV/Å, so either may be a shelf and no true minimum.", "top_above_the_reactants_eV": {"rev-vdW-DF2": 0.85, "r²SCAN+rVV10": 0.87, "optB88-vdW": 0.94, "RPBE": 0.93, "range": "0.09 eV, 10% of their mean size (0.09 eV without RPBE)"}, "top_above_the_free_molecule_eV": {"rev-vdW-DF2": -0.68, "r²SCAN+rVV10": -0.92, "optB88-vdW": -0.48, "RPBE": 0.14, "range": "1.06 eV, 191% of their mean size (0.44 eV without RPBE)", "signs": "differ, but only by RPBE's"}, "reaction_energy_eV": {"rev-vdW-DF2": -0.73, "r²SCAN+rVV10": -0.85, "optB88-vdW": -0.66, "RPBE": -0.63, "range": "0.22 eV, 31% of their mean size (0.19 eV without RPBE)", "signs": "agree"}, "rates": {"about": "By transition-state theory, at kT/h over the highest in free energy of the top and the two sides, with no tunnelling, diffusion or count of equivalent paths. Where two fragments meet, a constant is per site, and is to be multiplied by both coverages. The adsorbate's atoms vibrate harmonically on a rigid slab, with imaginary modes and those under 50 cm⁻¹ raised to that, which understates the entropy of what is loosely bound.", "°C": [200, 300, 400], "forward": {"rev-vdW-DF2_zero_point_change_to_the_top_eV": -0.05, "rev-vdW-DF2_prefactor_over_the_top_at_300_°C_per_s": "5.2e+12", "log10_rate_constant_per_s": {"rev-vdW-DF2": [4.2, 5.7, 6.8], "r²SCAN+rVV10": [4.0, 5.5, 6.6], "optB88-vdW": [3.3, 4.9, 6.1], "RPBE": [3.4, 5.0, 6.2], "range": [0.9, 0.8, 0.7], "range_without_RPBE": [0.9, 0.8, 0.7]}}, "backward": {"rev-vdW-DF2_zero_point_change_to_the_top_eV": -0.03, "rev-vdW-DF2_prefactor_over_the_top_at_300_°C_per_s": "1.3e+13", "log10_rate_constant_per_s": {"rev-vdW-DF2": [-3.5, -0.6, 1.5], "r²SCAN+rVV10": [-5.0, -1.8, 0.5], "optB88-vdW": [-3.7, -0.7, 1.4], "RPBE": [-3.2, -0.3, 1.7], "range": [1.8, 1.5, 1.2], "range_without_RPBE": [1.5, 1.2, 1.0]}}, "from_the_gas": {"about": "Of an ideal gas that is trapped at every collision, and then either leaves or takes this step, on 15 sites a nm².", "collisions_per_site_and_s_at_10_Pa": [16000.0, 14000.0, 13000.0], "log10_chance_per_collision": {"rev-vdW-DF2": [0.0, 0.0, 0.0], "r²SCAN+rVV10": [0.0, 0.0, 0.0], "optB88-vdW": [0.0, -0.2, -0.5], "RPBE": [-5.4, -5.2, -4.9], "range": [5.4, 5.2, 4.9], "range_without_RPBE": [0.0, 0.2, 0.5]}}}, "in_rev-vdW-DF2": {"apart": {"HCN*": "C to 2 Rh; N to 2 Rh", "CH*": "C to 3 Rh", "N*": "N to 3 Rh"}, "along_the_path": {"before": {"eV_against_the_top_on_the_structures_mesh": -0.62, "parting_C1–N3_Å": 1.34, "bonded": "C to 3 Rh; N to 3 Rh"}, "top": {"eV_against_the_top_on_the_structures_mesh": 0.0, "parting_C1–N3_Å": 1.8, "bonded": "C to 3 Rh; N to 3 Rh"}, "after": {"eV_against_the_top_on_the_structures_mesh": -0.24, "parting_C1–N3_Å": 2.27, "bonded": "C to 3 Rh; N to 3 Rh"}}, "at_the_top": {"bonds_to_the_slab_Å": {"C1–Rh(s)": [1.96, 2.08, 2.08], "N3–Rh(s)": [1.91, 1.99, 1.99]}, "own_bonds_Å": {"C1–H2": 1.1, "C1–N3": 1.8}, "bader_charge_e": -0.77, "bader_charges_e": {"C1": -0.22, "H2": 0.12, "N3": -0.66}, "work_function_eV": {"clean": 5.43, "with_it": 5.26}, "d_band_centre_of_the_bonded_atoms_when_clean_eV": -1.77, "largest_move_of_a_slab_atom_Å": 0.17, "wavenumbers_cm-1": "388i 266 361 390 476 564 734 932 3041", "structure_Å": "C1 0.00 0.00 1.39; H2 0.00 -0.09 2.48; N3 0.01 1.80 1.24; Rh(s) 0.01 -1.46 0.08; Rh(s) -1.40 0.91 0.15; Rh(s) 1.42 0.90 0.15; Rh(s) 0.01 3.32 0.08"}}, "notes": ["No barrier was sought between the gas and its adsorbed state."], "run_times": ["a search for a fragment's poses with the learned potential PET-MAD (67 atoms): 123 s on 16 vCPUs (Intel Xeon).", "a search for a step's saddles with the learned potential PET-MAD (67 atoms): 439 s on 16 vCPUs (AMD EPYC).", "rev-vdW-DF2 search for a saddle and its ends in our DFT code, with the learned potential PET-MAD choosing the steps, 2 runs (67 atoms): 237 to 251 s each on 16 vCPUs (AMD EPYC).", "rev-vdW-DF2 relaxation of a slab in our DFT code (64 atoms): 27 s on 16 vCPUs (AMD EPYC).", "rev-vdW-DF2 single point on a slab in our DFT code, with a search for lower electronic states, 3 runs (64 to 67 atoms): 21 to 398 s each on 16 vCPUs (AMD EPYC).", "r²SCAN+rVV10 single point on a slab in our DFT code, with a search for lower electronic states, 2 runs (64 to 67 atoms): 103 to 161 s each on 16 vCPUs (AMD EPYC).", "optB88-vdW single point on a slab in our DFT code, with a search for lower electronic states, 2 runs (64 to 67 atoms): 43 to 65 s each on 16 vCPUs (AMD EPYC).", "RPBE single point on a slab in our DFT code, with a search for lower electronic states, 2 runs (64 to 67 atoms): 26 to 49 s each on 16 vCPUs (AMD EPYC).", "searches for saddles and their ends with a learned potential, and not DFT (67 atoms): 12 s on one shared H100.", "rev-vdW-DF2 force constants of an adsorbate by finite differences in our DFT code (67 atoms): 288 s on 16 vCPUs (AMD EPYC)."]}